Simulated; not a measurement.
{"formula": "ScMg2Ge", "space_group": "P4/mmm", "property": "relaxed structure and formation energy", "method": {"name": "r²SCAN", "program": "dft", "known_error": "On alloys and other crystals with few anions or none in our tests, it missed measured formation enthalpies by 0.05 eV per atom and volumes by 1.5% on average. Its competing phases and elements may have used any of our builds. Put on one zero, their energies agreed within 0.13 meV per atom in nine of ten, but about one magnetic run in fifty ended in another state."}, "notes": ["A learned potential took the relaxation's first steps, and DFT finished it. No distortion of lower symmetry was looked for, except any that an order of spins or orbitals brings, so the crystal may be unstable against one.", "The hull is built from a list of measured and predicted phases of these elements, in the same method. Most of those were relaxed by a learned potential and then loosely by DFT, which in a few left the potential's cell as it was.", "In our tests the cohesive energies of 22 transition metals missed by 0.4 eV per atom on average, and a compound carries its elements' errors in proportion.", "The states at the Fermi level are averaged over about 0.1 eV.", "The formation energy is relative to hcp Sc (ferromagnetic in r²SCAN, unlike the real metal; the moments lower that metal by about 40 meV per Sc atom), hcp Mg and diamond Ge.", "Our list of phases has no other structure of this formula, so none was compared."], "structure": {"cell": {"a": 4.171, "c": 4.452}, "sites": [["Sc", "1a", 0, 0, 0], ["Mg", "2e", 0, 0.5, 0.5], ["Ge", "1c", 0.5, 0.5, 0]], "relaxed_in": "r²SCAN", "before_relaxation": {"source": "a calculated one from the Alexandria database", "space_group": "P4/mmm", "cell": {"a": 4.179, "c": 4.504}, "sites": [["Sc", "1a", 0, 0, 0], ["Mg", "2e", 0, 0.5, 0.5], ["Ge", "1c", 0.5, 0.5, 0]]}}, "values": {"formation_energy_eV_per_atom": -0.379, "energy_above_hull_meV_per_atom": 102, "cohesive_energy_eV_per_atom": 3.21, "band_gap_eV": 0.0, "states_at_fermi_level_per_eV_per_atom": 0.34, "unenhanced_sommerfeld_coefficient_mJ_per_K2_per_mol_of_atoms": 0.81, "density_g_per_cm3": 3.56, "volume_Å3_per_atom": 19.36, "magnetic_order": "none", "dimensions_of_bonding": 3, "is_polar": false, "nearest_neighbours_Å": {"Mg–Mg": 2.95, "Sc–Ge": 2.95}, "neighbours": {"Sc": "4 Ge at 2.95 Å and 8 Mg at 3.05 Å", "Mg": "4 Mg at 2.95 Å, 4 Sc at 3.05 Å and 4 Ge at 3.05 Å [cuboctahedron]", "Ge": "4 Sc at 2.95 Å and 8 Mg at 3.05 Å [cuboctahedron]"}, "lowest_mixture_of_other_formulas": [{"formula": "Sc2MgGe2", "space_group": "P4/mbm", "share_of_atoms": 0.625, "formation_energy_eV_per_atom": -0.77, "structure_is_by_analogy": true}, {"formula": "Mg", "share_of_atoms": 0.375}], "energy_above_that_mixture_meV_per_atom": 102}, "notes_on_the_results": {"notes": ["No lower state came from starting with parallel or opposed spins."]}, "run_times": {"relaxation_and_ground_state": ["The learned potential PET-MAD, first guess at the structure, which DFT may not use (4 atoms): 14 s on 4 vCPUs (AMD EPYC).", "r²SCAN single point, 10 runs: from 3 s (4 atoms, 108 k-points, spin-polarised) to 11 s (8 atoms, 216 k-points, spin-polarised, light settings) on 4 vCPUs, summing to 53 s.", "r²SCAN relaxation (4 atoms, 490 k-points, 5 steps): 14 s on 4 vCPUs (Intel Xeon).", "r²SCAN relaxation (4 atoms, 2,560 k-points, 4 steps): 21 s on 16 vCPUs (Intel Xeon).", "r²SCAN single point with band energies (4 atoms, 588 k-points, bands at 258 k-points): 5 s on 4 vCPUs (AMD EPYC).", "Together these used 11 vCPU-minutes."]}}